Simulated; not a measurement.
{"title": "A matched pair for the selective deposition of Ru: Ru(tmm)(CO)₃, with SiMe₂(NMe₂)₂ as the inhibitor, on Pt(111) and on SiOCH", "precursor": "Ru(tmm)(CO)₃ [tricarbonyl(trimethylenemethane)ruthenium]", "inhibitor": "SiMe₂(NMe₂)₂ [bis(dimethylamino)dimethylsilane]", "co-reactant": "H₂ [hydrogen]", "series": ["Selective deposition: Ru(tmm)(CO)₃ [tricarbonyl(trimethylenemethane)ruthenium], after SiMe₂(NMe₂)₂ [bis(dimethylamino)dimethylsilane], on two surfaces. The first is each member in turn, and the second is methylated amorphous SiO₂ (a model of SiOCH), with 2.8 Si–CH₃ and 1.4 OH per nm²"], "method": "Plane-wave PAW DFT, on periodic slabs. Learned potentials quenched any glass and proposed the poses and paths, and r²SCAN+rVV10 refined the lowest, so it gives the structures, bond lengths and charges. The other functionals' energies are single points on those structures, with hybrids only where the slab has a gap. A lower pose or path may exist, and only a few sorts of first reaction were searched. On a layer those were up to three sorts at what is left of the surface, and one attack on the inhibitor.", "known_errors": "Such calculations failed our test of whether they predict a measured selectivity. A kinetic rule, which we fixed beforehand, turned their energies into a call of growth on one surface, on the other, or with no selectivity. It was right for 22 of 50 published cases (44%), where always saying “no selectivity” is right for 25. Of the 25 selective cases it got 6 and had 3 backwards, and it called 9 of the other 25 selective. Where all the functionals agreed it was right for 19 of 38. On 24 further cases it got 11, as does that same guess. This tests the slabs, the energies and that rule together, and says nothing of any one energy's accuracy. The simpler comparisons of rates that are given here weren't tested themselves, and neither they nor the methods' agreement should be read as a forecast of whether or where a film grows. Each surface is one small, ideal patch, which is taken to stay as it is. A rate is that of the most reactive site that was found, however scarce, so a face with few such sites can seem as reactive as one with many. Steps, grain boundaries, dirt, later reactions, the precursor's decomposition in the gas and the growth of nuclei are left out, so a ratio of first steps' rates isn't a film's selectivity. This method's transition states missed our check against measurements: r²SCAN+rVV10 put 18 of 19, mostly of small molecules on silicon and metals, lower against the gas than experiments do, and was off by 0.38 eV on average (76% of their mean size, or 3.7 decades in a rate at 250 °C), and rev-vdW-DF2 by 0.30 eV (59%). A second check judged r²SCAN+rVV10's mean errors by pass marks that we fixed beforehand. Its measurements are mostly of small molecules, and its desorptions mostly of weakly bound ones, near 200 K. The 55 free-energy barriers to desorption from metals were 22% off, mostly too high, which passes, but is no better than guessing one value for all (rev-vdW-DF2 was 30% off, mostly too low, and misses). Without Au and Ag r²SCAN+rVV10's error is 32%, which would miss. The 31 on bare oxides and graphite were 18% off, which passes (rev-vdW-DF2 was 29% off, and misses). The 20 prefactors of desorption were 1.5 decades off, mostly too high, which only just passes, but is no better than guessing one value for all. The 16 free-energy barriers to a first reaction on metals were 26% off, mostly too low, which misses (rev-vdW-DF2 was 26% off, mostly too low, and misses). The 14 free-energy barriers to a layer's decomposition on metals were 51% off, mostly too high, which misses, and is no better than guessing one value for all (rev-vdW-DF2 was 50% off, and misses). The worst was four times too high, in a perfect layer that left its fragments no free site, and 3 more layers gave no value. The 10 chances that a precursor reacts at a collision were 4.2 decades off, too high in 8, which misses, and is no better than guessing one value for all (rev-vdW-DF2 was 4.0 decades off, too high in 8, and misses). About half of those references are our estimates from the dose that saturates a face, whereas the calculation is for its best site. The 12 chances that H₂ or CH₄ reacts at a collision with a metal were 1.6 decades off, too high in 12, which passes (rev-vdW-DF2 was 1.0 decades off, too high in 10, and passes). The 43 full layers' densities were 27% off, which misses. On metals the outcome was right for 42 of 43 molecules that react on heating, and 18 of 27 that leave whole, which misses. Another 5 of its slowest cases hadn't ended. No rate was checked for a precursor of Mo, Ru or Hf, on a native oxide, or for any precursor on a layer. The SiOCH slab may not be in its lowest form. ", "definitions": "Energies are electronic ones, in eV, with no zero-point term. A binding energy, a top and a reaction energy count from the surface and the molecule apart, and are negative where they lie lower. A reaction's top is its highest saddle, or what stands in for one, and its products may lie higher still. Its barrier is that top above the whole molecule's bound state, as it's given. No barrier was searched between that state and the gas or a path's start, so the desorption barrier is taken as the binding's size. A reaction's values are those of the site where its path was followed, and its product may lie lower at another. A table of the fastest reaction's rates takes each method's own fastest at each temperature. But on a layer each reaction's way in from the gas was followed too, and gives the top where it's the harder step. A layer's loss counts from the intact layer, with any co-reactant apart. It's that of one of the better-held molecules, so a weaker one may go sooner, and the last ones later. A method that has no value for it is given r²SCAN+rVV10's in the fates. Those and the uptakes are a freshly dosed layer's, before any co-reactant. A star marks what is bound to the surface, and ·H a molecule or ligand that has taken up a hydrogen.", "rates": {"about": "Rates are by transition-state theory, from each named method's energies on r²SCAN+rVV10's structures, with a value for each temperature. The spread is the range of the methods' logarithms. rev-vdW-DF2 and optB88-vdW are close kin, so their agreement shows little. Gases are ideal, with their translation, rigid rotation, symmetry number and spin. Calculated vibrations are r²SCAN+rVV10's harmonic ones, of the whole molecule and of the surface's light atoms that it engages. A small imaginary one counts as real, and any under 50 cm⁻¹ is raised to that. Estimated vibrations come from a rule of ours, which turns a gas's rigid motions into soft vibrations and is fitted to calculated ones, so their prefactors are only typical ones. On 919 calculated states, most of them outside that fit, it misses the free energy's thermal part by 12% on average (about 13-fold in a rate at 280 °C), and by far more with bulky ligands, so it's shifted to match a like calculated state where there is one. For a bulky precursor that is bonded or reacting on an insulator's layer, that shift instead comes from fits of ours to how tightly its structure is held, made on about 4,000 calculated states. With each face left out in turn, they miss those states' thermal part by 5% on average (about threefold in a rate at 250 °C). They're less sure in the most crowded states, and at a top that is no saddle. On a conductor's layer the same fits are used, and are less sure, since they were made on insulators. They're corrected there by half of their mean miss on the clean face, for that precursor or else for others. Every site is taken to cover 0.2 nm², to match the calculated one, to ignore its neighbours and to trap each molecule that strikes it while it's empty. Desorption follows from that by detailed balance. “At once” marks a constant over kT/h, about 10¹³ s⁻¹, where this theory fails and no spread is given. A reaction's rate is how fast an unreacted site is converted for good, if that were its only reaction. A product can fall back until its by-product leaves, or until a further step uses it up, which is assumed to take a second. Only the time that a site spends unreacted is counted, so a rate can exceed that step's. A layer's group that leaves as a molecule counts as lost only once it's in the gas. An H atom that splits off an arriving molecule on a metal is assumed not to return. The rate includes the wait for a molecule, so it can't exceed the collisions, and methods that all reach that limit may still differ on the barrier. Tunnelling, other conformers and a weakly bound molecule's free gliding are left out, so the spread isn't the whole error. These are single steps on an ideal face, and not rates of growth.", "celsius": [150, 250, 350], "pressures_Pa": {"precursor": 10, "inhibitor": 100, "co-reactant": 100}}, "surfaces": {"Pt(111)": {"is": "bare Pt(111)", "work_function_eV": {"r²SCAN+rVV10": 5.82}}, "SiOCH": {"is": "methylated amorphous SiO₂ (a model of SiOCH), with 2.8 Si–CH₃ and 1.4 OH per nm²", "note": "This is one patch of 1.5 nm² of one glass, whose sites differ from each other and from other patches'. It has strained small rings, and hollows about 5 Å deep. Its methyls are all on top, where a real low-k film also has them inside, and often pores.", "slab's_band_edges_from_the_vacuum_eV": {"r²SCAN+rVV10": {"highest_filled": -7.73, "lowest_empty": -1.43}, "HSE06-D3(BJ)": {"highest_filled": -8.57, "lowest_empty": -1.24}}}}, "precursor_on_the_clean_surfaces": {"Pt(111)": {"cell": "1.07 nm², 64 atoms before the gas, 3×3 k-points and 570 eV", "doubts": ["Some of these results are doubtful; see the notes after them."], "whole_molecule": {"held_by": "4 bonds between its C and the face's Pt and 4 bonds between its Ru and the face's Pt", "shortest_distances_Å": {"its C to the face's Pt": 2.03, "its Ru to the face's Pt": 2.57}, "its_most_stretched_bond": "Ru–C, by 75%", "bader_charge_of_the_bound_molecule_e": 0.16, "binding_energy_eV": {"r²SCAN+rVV10": -3.96, "rev-vdW-DF2": -3.3, "optB88-vdW": -3.35, "spread": "0.66 eV (17%)"}, "vibrations": "calculated", "desorption": {"log10_prefactor_per_second_at_250_C": 19.2, "log10_rate_constant_per_second": {"r²SCAN+rVV10": [-27.4, -18.4, -12.4], "rev-vdW-DF2": [-19.5, -12.0, -7.0], "optB88-vdW": [-20.0, -12.5, -7.4], "spread": [7.9, 6.4, 5.4]}}}, "fastest_reaction_by_r²SCAN+rVV10_at_250_C": {"equation": "Ru(tmm)(CO)₃ → C₇H₅O₃Ru* + H*, by C–H scission", "doubts": ["Some of these results are doubtful; see the notes after them."], "sort": "scission of one of its C–H bonds", "lengths_at_its_top_Å": {"C–H, parting": 1.53}, "bader_charge_of_the_gas's_atoms_at_its_end_e": 0.03, "barrier_eV": {"r²SCAN+rVV10": 0.94, "rev-vdW-DF2": 0.97, "optB88-vdW": 1.14, "spread": "0.20 eV (21%)"}, "top_eV": {"r²SCAN+rVV10": -3.03, "rev-vdW-DF2": -2.33, "optB88-vdW": -2.21, "spread": "0.82 eV (27%)"}, "reaction_energy_eV": {"r²SCAN+rVV10": -3.61, "rev-vdW-DF2": -2.88, "optB88-vdW": -2.78, "spread": "0.83 eV (23%)"}, "vibrations": "calculated and estimated", "notes_on_the_results": {"doubts": ["By r²SCAN+rVV10 at 250 °C its H could return within a second, so its rate holds only if that H is carried off."]}}, "log10_rate_of_the_fastest_reaction_per_site_per_second": {"r²SCAN+rVV10": [3.0, 4.1, 4.1], "rev-vdW-DF2": [2.6, 4.0, 4.1], "optB88-vdW": [0.6, 3.1, 4.0], "spread": [2.4, 1.0, 0.1]}, "other_reactions": [{"equation": "Ru(tmm)(CO)₃ → Ru(tmm)(CO)₂* + CO*", "doubts": ["Some of these results are doubtful; see the notes after them."], "r²SCAN+rVV10": {"reaction_energy_eV": -3.88}, "notes_on_the_results": {"doubts": ["At 250 °C its product mostly falls back.", "Its reaction energy is that of a lower form of the product, to which no way was calculated."]}}], "notes_on_the_results": {"doubts": ["The bound molecule has a bond far longer than in the gas (Ru–C, by 75%), so it's only loosely called whole. Its binding, and the barriers that count from it, are those of a molecule that has already opened or partly come apart.", "The program warned of the electronic state or energy of the bound molecule (unconfirmed nonmagnetic state)."]}}, "SiOCH": {"cell": "1.45 nm², 109 atoms before the gas, 1×1 k-points and 540 eV", "whole_molecule": {"held_by": "1 hydrogen bond between its O and the face's H", "shortest_distances_Å": {"its O to the face's H": 2.1}, "bader_charge_of_the_bound_molecule_e": 0.0, "binding_energy_eV": {"r²SCAN+rVV10": -0.62, "rev-vdW-DF2": -0.55, "optB88-vdW": -0.78, "HSE06-D3(BJ)": -0.7, "ωB97M-V": -0.64, "spread": "0.23 eV (37%)"}, "vibrations": "calculated", "desorption": {"log10_prefactor_per_second_at_250_C": 17.4, "log10_rate_constant_per_second": {"r²SCAN+rVV10": [11.4, 12.6, "at once"], "rev-vdW-DF2": [12.3, "at once", "at once"], "optB88-vdW": [9.5, 11.0, 12.0], "HSE06-D3(BJ)": [10.5, 11.8, 12.7], "ωB97M-V": [11.2, 12.4, "at once"], "spread": [2.8, null, null]}}}, "fastest_reaction_by_r²SCAN+rVV10_at_250_C": {"equation": "O–H* + Ru(tmm)(CO)₃ → O–Ru(CO)₃(tmm·H)*", "doubts": ["Some of these results are doubtful; see the notes after them."], "sort": "addition of the face's O–H to its tmm ligand and its Ru", "lengths_at_its_top_Å": {"O–H, parting": 0.99, "H–C, forming": 1.87, "Ru–O, forming": 2.7}, "bader_charge_of_the_gas's_atoms_at_its_end_e": 0.73, "barrier_eV": {"r²SCAN+rVV10": 1.07, "rev-vdW-DF2": 1.01, "optB88-vdW": 1.0, "HSE06-D3(BJ)": 1.14, "ωB97M-V": 1.27, "spread": "0.27 eV (25%)"}, "top_eV": {"r²SCAN+rVV10": 0.46, "rev-vdW-DF2": 0.47, "optB88-vdW": 0.22, "HSE06-D3(BJ)": 0.44, "ωB97M-V": 0.63, "spread": "0.41 eV (89%)"}, "reaction_energy_eV": {"r²SCAN+rVV10": -0.94, "rev-vdW-DF2": -0.77, "optB88-vdW": -1.09, "HSE06-D3(BJ)": -0.95, "ωB97M-V": -1.05, "spread": "0.32 eV (34%)"}, "vibrations": "calculated", "log10_prefactor_per_second_at_250_C": 13.0, "notes_on_the_results": {"doubts": ["By r²SCAN+rVV10 at 250 °C its product mostly falls back, so its rate rests on the assumed further step, and would be higher if that is quicker.", "Its saddle is very loose, or another motion's.", "Its reaction energy is that of a lower form of the product, to which no way was calculated."]}}, "log10_rate_of_the_fastest_reaction_per_site_per_second": {"r²SCAN+rVV10": [-6.7, -6.1, -7.2], "rev-vdW-DF2": [-6.9, -7.6, -8.6], "optB88-vdW": [-4.0, -4.6, -6.1], "HSE06-D3(BJ)": [-6.5, -6.0, -7.2], "ωB97M-V": [-8.8, -7.3, -6.6], "spread": [4.8, 3.0, 2.5]}, "other_reactions": [{"equation": "Ru(tmm)(CO)₃ → Ru(tmm)(CO)₂* + CO", "r²SCAN+rVV10": {"reaction_energy_with_the_by_product_in_the_gas_eV": 1.17}}]}}, "inhibitor_on_the_clean_surfaces": {"Pt(111)": {"cell": "1.07 nm², 64 atoms before the gas, 3×3 k-points and 570 eV", "doubts": ["Some of these results are doubtful; see the notes after them."], "whole_molecule": {"held_by": "2 bonds between its N and the face's Pt", "shortest_distances_Å": {"its N to the face's Pt": 2.23}, "its_most_stretched_bond": "Si–N, by 5%", "bader_charge_of_the_bound_molecule_e": 0.39, "binding_energy_eV": {"r²SCAN+rVV10": -2.08, "rev-vdW-DF2": -1.58, "optB88-vdW": -1.67, "spread": "0.50 eV (24%)"}, "vibrations": "calculated", "desorption": {"log10_prefactor_per_second_at_250_C": 20.8, "log10_rate_constant_per_second": {"r²SCAN+rVV10": [-2.9, 1.6, 4.7], "rev-vdW-DF2": [2.9, 6.4, 8.7], "optB88-vdW": [1.9, 5.6, 8.0], "spread": [5.8, 4.8, 4.0]}}}, "fastest_reaction_by_r²SCAN+rVV10_at_250_C": {"equation": "SiMe₂(NMe₂)₂ → C₆H₁₇N₂Si* + H*, by C–H scission", "doubts": ["Some of these results are doubtful; see the notes after them."], "sort": "scission of one of its C–H bonds", "lengths_at_its_top_Å": {"C–H, parting": 1.38}, "bader_charge_of_the_gas's_atoms_at_its_end_e": 0.22, "barrier_eV": {"r²SCAN+rVV10": 0.6, "rev-vdW-DF2": 0.65, "optB88-vdW": 0.77, "spread": "0.17 eV (28%)"}, "top_eV": {"r²SCAN+rVV10": -1.48, "rev-vdW-DF2": -0.93, "optB88-vdW": -0.9, "spread": "0.58 eV (39%)"}, "reaction_energy_eV": {"r²SCAN+rVV10": -2.44, "rev-vdW-DF2": -1.84, "optB88-vdW": -1.82, "spread": "0.62 eV (25%)"}, "vibrations": "calculated", "log10_prefactor_per_second_at_250_C": 12.4, "notes_on_the_results": {"doubts": ["By r²SCAN+rVV10 at 250 °C its H could return within a second, so its rate holds only if that H is carried off."]}}, "log10_rate_of_the_fastest_reaction_per_site_per_second": {"r²SCAN+rVV10": [5.3, 5.3, 5.2], "rev-vdW-DF2": [5.2, 5.2, 4.5], "optB88-vdW": [4.5, 5.1, 4.2], "spread": [0.8, 0.2, 1.0]}, "other_reactions": [{"equation": "SiMe₂(NMe₂)₂ → SiMe₂(NMe₂)* + NMe₂*", "doubts": ["Some of these results are doubtful; see the notes after them."], "r²SCAN+rVV10": {"reaction_energy_eV": -2.64}, "notes_on_the_results": {"doubts": ["Its reaction energy is that of a lower form of the product, to which no way was calculated."]}}], "notes_on_the_results": {"doubts": ["The program warned of the electronic state or energy of the bound molecule (unconfirmed nonmagnetic state)."]}}, "SiOCH": {"cell": "1.45 nm², 109 atoms before the gas, 1×1 k-points and 540 eV", "whole_molecule": {"held_by": "1 hydrogen bond between its N and the face's H", "shortest_distances_Å": {"its N to the face's H": 1.6}, "bader_charge_of_the_bound_molecule_e": 0.1, "binding_energy_eV": {"r²SCAN+rVV10": -0.92, "rev-vdW-DF2": -0.86, "optB88-vdW": -1.1, "HSE06-D3(BJ)": -0.95, "ωB97M-V": -0.9, "spread": "0.24 eV (26%)"}, "vibrations": "calculated", "desorption": {"log10_prefactor_per_second_at_250_C": 18.3, "log10_rate_constant_per_second": {"r²SCAN+rVV10": [8.5, 10.4, 11.6], "rev-vdW-DF2": [9.1, 10.8, 12.0], "optB88-vdW": [6.3, 8.6, 10.1], "HSE06-D3(BJ)": [8.0, 10.0, 11.3], "ωB97M-V": [8.6, 10.5, 11.7], "spread": [2.8, 2.2, 1.9]}}}, "fastest_reaction_by_r²SCAN+rVV10_at_250_C": {"equation": "O–H* + SiMe₂(NMe₂)₂ → O–SiMe₂(NMe₂)* + HNMe₂", "sort": "exchange of its NMe₂ with the face's O–H", "lengths_at_its_top_Å": {"O–H, parting": 1.72, "H–N, forming": 1.04, "Si–O, forming": 2.26}, "barrier_eV": {"r²SCAN+rVV10": 0.56, "rev-vdW-DF2": 0.56, "optB88-vdW": 0.52, "HSE06-D3(BJ)": 0.6, "ωB97M-V": 0.48, "spread": "0.12 eV (21%)"}, "top_eV": {"r²SCAN+rVV10": -0.36, "rev-vdW-DF2": -0.31, "optB88-vdW": -0.58, "HSE06-D3(BJ)": -0.35, "ωB97M-V": -0.42, "spread": "0.27 eV (75%)"}, "reaction_energy_with_the_by_product_in_the_gas_eV": {"r²SCAN+rVV10": -1.1, "rev-vdW-DF2": -1.01, "optB88-vdW": -1.2, "HSE06-D3(BJ)": -1.18, "ωB97M-V": -1.14, "spread": "0.19 eV (17%)"}, "desorption_barrier_of_the_by_product_eV": {"r²SCAN+rVV10": 0.42, "rev-vdW-DF2": 0.39, "optB88-vdW": 0.57, "HSE06-D3(BJ)": 0.47, "ωB97M-V": 0.46, "spread": "0.18 eV (43%)"}, "vibrations": "calculated", "log10_prefactor_per_second_at_250_C": 11.1}, "log10_rate_of_the_fastest_reaction_per_site_per_second": {"r²SCAN+rVV10": [0.3, -0.2, -0.5], "rev-vdW-DF2": [-0.3, -0.6, -0.9], "optB88-vdW": [2.9, 2.0, 1.3], "HSE06-D3(BJ)": [0.3, -0.2, -0.5], "ωB97M-V": [1.1, 0.5, 0.1], "spread": [3.2, 2.6, 2.2]}}}, "inhibitor_layers": {"Pt(111)": {"form": "a layer of SiC₆H₁₇N₂ from SiMe₂(NMe₂)₂, held by C–Pt and N–Pt bonds (SiMe₂(NMe₂)₂ → SiC₆H₁₇N₂* + ½ H₂)", "doubts": ["Some of these results are doubtful; see the notes after them."], "molecules_in_the_cell": 2, "molecules_per_nm2": 1.2, "height_Å": 5.2, "bonds_to_the_face": {"C–Pt": {"for_each_molecule": 1.0, "mean_Å": 2.06}, "N–Pt": {"for_each_molecule": 2.0, "mean_Å": 2.22}}, "share_of_the_face_hidden_from_above": 0.64, "widest_opening_from_above_Å": 6.0, "widest_opening_with_one_missing_Å": 7.9, "energy_of_adding_the_first_eV": {"r²SCAN+rVV10": -2.24, "rev-vdW-DF2": -1.73, "optB88-vdW": -1.76, "spread": "0.51 eV (23%)"}, "loss_by_heat": {"equation": "C₆H₁₇N₂Si* → CH₂* + C₅H₁₅N₂Si*", "doubts": ["Only the scission of one of each molecule's Si–C bonds was searched. Its other bonds may part far sooner.", "Some of these results are doubtful; see the notes after them."], "top_eV": {"r²SCAN+rVV10": 1.24, "rev-vdW-DF2": 1.19, "optB88-vdW": 1.29, "spread": "0.10 eV (8%)"}, "reaction_energy_eV": {"r²SCAN+rVV10": -0.03, "rev-vdW-DF2": 0.03, "optB88-vdW": 0.12, "spread": "0.15 eV"}, "vibrations": "calculated and estimated", "log10_rate_of_crossing_its_top_per_molecule_per_second": {"r²SCAN+rVV10": [-0.9, 1.8, 3.7], "rev-vdW-DF2": [-0.4, 2.3, 4.1], "optB88-vdW": [-1.5, 1.3, 3.3], "spread": [1.1, 1.0, 0.8]}, "notes_on_the_results": {"doubts": ["By r²SCAN+rVV10 at 250 °C its product mostly falls back, so its rate of crossing is an upper limit on its decomposing by this path.", "In C₆H₁₇N₂Si* → CH₂* + C₅H₁₅N₂Si* nothing was followed to the gas. Its products lie where the path ended, which may be far above their lowest places. So the molecule may decompose nearly as fast as it crosses that top."]}}, "loss_by_H₂": {"equation": "C₆H₁₇N₂Si* + H₂ → SiMe₂(NMe₂)₂ + H*", "doubts": ["Some of these results are doubtful; see the notes after them."], "top_eV": {"r²SCAN+rVV10": 0.08, "rev-vdW-DF2": 0.26, "optB88-vdW": 0.37, "spread": "0.29 eV"}, "reaction_energy_with_the_by_product_in_the_gas_eV": {"r²SCAN+rVV10": 0.92, "rev-vdW-DF2": 0.58, "optB88-vdW": 0.69, "spread": "0.34 eV (37%)"}, "vibrations": "calculated", "log10_rate_per_molecule_per_second": {"r²SCAN+rVV10": [1.0, 3.0, 3.3], "rev-vdW-DF2": [0.8, 1.5, 1.9], "optB88-vdW": [-0.5, 0.4, 1.0], "spread": [1.5, 2.6, 2.3]}, "notes_on_the_results": {"doubts": ["The layer is crowded, in that its weakest molecule gains 0.8 eV less than a lone one in r²SCAN+rVV10. Any one molecule's loss can relieve that, so a fast loss may only thin the layer."]}}, "notes_on_the_results": {"doubts": ["The layer that we call full hides 64% of the face, not counting the face's own groups, and has an opening 6.0 Å wide. Molecules in another form might fill that."]}}, "SiOCH": {"form": "a layer of SiC₄H₁₂N from SiMe₂(NMe₂)₂, held by Si–O bonds, in place of some of the face's H (SiMe₂(NMe₂)₂ + H* → SiC₄H₁₂N* + C₂H₇N)", "doubts": ["Some of these results are doubtful; see the notes after them."], "molecules_in_the_cell": 1, "molecules_per_nm2": 0.7, "height_Å": 3.2, "bonds_to_the_face": {"Si–O": {"for_each_molecule": 1.0, "mean_Å": 1.64}}, "share_of_the_face_hidden_from_above": 0.26, "widest_opening_from_above_Å": 9.1, "face's_protons_left_in_the_cell": {"O–H": 1}, "energy_of_adding_the_first_eV": {"r²SCAN+rVV10": -1.12, "rev-vdW-DF2": -1.04, "optB88-vdW": -1.25, "HSE06-D3(BJ)": -1.21, "ωB97M-V": -1.17, "spread": "0.21 eV (19%)"}, "loss_by_H₂": {"equation": "C₄H₁₂NSi* + H₂ → C₄H₁₃NSi + H*", "top_eV": {"r²SCAN+rVV10": 2.5, "rev-vdW-DF2": 2.39, "optB88-vdW": 2.48, "HSE06-D3(BJ)": 2.52, "ωB97M-V": 2.64, "spread": "0.25 eV (10%)"}, "reaction_energy_with_the_by_product_in_the_gas_eV": {"r²SCAN+rVV10": 1.63, "rev-vdW-DF2": 1.53, "optB88-vdW": 1.8, "HSE06-D3(BJ)": 1.63, "ωB97M-V": 1.66, "spread": "0.27 eV (17%)"}, "vibrations": "calculated", "log10_rate_per_molecule_per_second": {"r²SCAN+rVV10": [-27.3, -21.5], "rev-vdW-DF2": [-25.9, -20.4, -16.6], "optB88-vdW": [-27.0, -21.2, -17.3], "HSE06-D3(BJ)": [-27.5, -21.6, -17.6], "ωB97M-V": [-28.9, -22.8, -18.6]}}, "notes_on_the_results": {"doubts": ["The layer that we call full hides 26% of the face, not counting the face's own groups, and has an opening 9.1 Å wide. One more molecule can be added, and only our criterion on its energy stops the layer there."]}}}, "precursor_on_a_full_layer": {"Pt(111)": {"note": "These take the layer as given, though r²SCAN+rVV10 doesn't show it to stay at 250 or 350 °C.", "cell": "1.67 nm², with 152 atoms in the slab and its layer, 2×2 k-points and a cutoff of 570 eV", "not_searched": ["No further reaction was searched, since in the learned potential the precursor reacts freely with the face itself."], "whole_molecule": {"held_by": "bonding of its C to the face's Pt, bonding of its Ru to the face's Pt and bonding of its O to the face's Pt", "shortest_distances_Å": {"its C to the face's Pt": 1.95}, "height_of_its_Ru_above_the_undisturbed_layer's_highest_heavy_atom_Å": -2.3, "bader_charge_of_the_bound_molecule_e": -0.46, "binding_energy_eV": {"r²SCAN+rVV10": -2.28, "rev-vdW-DF2": -1.62, "optB88-vdW": -1.62, "spread": "0.66 eV (29%)"}, "vibrations": "estimated", "desorption": {"log10_prefactor_per_second_at_250_C": 19.5, "log10_rate_constant_per_second": {"r²SCAN+rVV10": [-6.6, -1.6, 1.8], "rev-vdW-DF2": [1.3, 4.8, 7.2], "optB88-vdW": [1.2, 4.7, 7.1], "spread": [7.9, 6.4, 5.4]}}}, "fastest_reaction_by_r²SCAN+rVV10_at_250_C": {"equation": "Ru(tmm)(CO)₃ → Ru(tmm)(CO)₂* + CO*", "sort": "scission of its Ru–CO bond", "lengths_at_its_top_Å": {"Ru–C, parting": 2.21}, "barrier_eV": {"r²SCAN+rVV10": 0.01, "rev-vdW-DF2": 0.02, "optB88-vdW": 0.02, "spread": "0.01 eV"}, "top_eV": {"r²SCAN+rVV10": -2.27, "rev-vdW-DF2": -1.6, "optB88-vdW": -1.6, "spread": "0.67 eV (30%)"}, "reaction_energy_eV": {"r²SCAN+rVV10": -3.18, "rev-vdW-DF2": -2.5, "optB88-vdW": -2.52, "spread": "0.68 eV (21%)"}, "vibrations": "estimated", "log10_prefactor_per_second_at_250_C": 12.6}, "log10_rate_of_the_fastest_reaction_per_site_per_second": {"r²SCAN+rVV10": [4.2, 4.2, 4.1], "rev-vdW-DF2": [4.2, 4.2, 3.8], "optB88-vdW": [4.2, 4.2, 3.9], "spread": [0.0, 0.0, 0.3]}}, "SiOCH": {"cell": "1.45 nm², with 126 atoms in the slab and its layer, 1×1 k-points and a cutoff of 540 eV", "whole_molecule": {"held_by": "no bond or hydrogen bond, going by distances", "shortest_distances_Å": {"its H to the face's Si": 2.91}, "height_of_its_Ru_above_the_undisturbed_layer's_highest_heavy_atom_Å": -0.1, "bader_charge_of_the_bound_molecule_e": -0.01, "binding_energy_eV": {"r²SCAN+rVV10": -0.59, "rev-vdW-DF2": -0.53, "optB88-vdW": -0.8, "HSE06-D3(BJ)": -0.67, "ωB97M-V": -0.62, "spread": "0.27 eV (46%)"}, "vibrations": "estimated", "desorption": {"log10_prefactor_per_second_at_250_C": 17.6, "log10_rate_constant_per_second": {"r²SCAN+rVV10": [11.8, 13.0, "at once"], "rev-vdW-DF2": [12.5, "at once", "at once"], "optB88-vdW": [9.3, 10.9, 12.0], "HSE06-D3(BJ)": [10.9, 12.2, 13.0], "ωB97M-V": [11.4, 12.6, "at once"], "spread": [3.2, null, null]}}}, "fastest_reaction_by_r²SCAN+rVV10_at_250_C": {"equation": "O–H* + Ru(tmm)(CO)₃ → O–Ru(CO)₃(tmm·H)*", "doubts": ["Some of these results are doubtful; see the notes after them."], "sort": "addition of the face's O–H to its tmm ligand and its Ru", "lengths_at_its_top_Å": {"O–H, parting": 1.13, "H–C, forming": 1.52, "Ru–O, forming": 2.19}, "barrier_eV": {"r²SCAN+rVV10": 1.3, "rev-vdW-DF2": 1.31, "optB88-vdW": 1.26, "HSE06-D3(BJ)": 1.44, "ωB97M-V": 1.46, "spread": "0.20 eV (15%)"}, "top_eV": {"r²SCAN+rVV10": 0.71, "rev-vdW-DF2": 0.77, "optB88-vdW": 0.46, "HSE06-D3(BJ)": 0.77, "ωB97M-V": 0.84, "spread": "0.38 eV (54%)"}, "reaction_energy_eV": {"rev-vdW-DF2": 0.0, "optB88-vdW": -0.39, "HSE06-D3(BJ)": -0.1, "ωB97M-V": -0.26}, "vibrations": "estimated", "log10_prefactor_per_second_at_250_C": 12.4, "notes_on_the_results": {"doubts": ["By r²SCAN+rVV10 at 250 °C its product mostly falls back, so its rate rests on the assumed further step, and would be higher if that is quicker.", "Its saddle wasn't followed down to the reactants and the products.", "Its product is a lower form that another search met, perhaps at another place, and no path to that form was searched."]}}, "log10_rate_of_the_fastest_reaction_per_site_per_second": {"rev-vdW-DF2": [-14.9, -14.7, -12.6], "optB88-vdW": [-10.2, -10.9, -10.5], "HSE06-D3(BJ)": [-12.5], "ωB97M-V": [-11.9, -12.2, -11.0]}, "other_reactions": [{"equation": "[C₄H₁₂NSi]* + Ru(tmm)(CO)₃ → [C₄H₁₂NSi]Ru(tmm)(CO)₂* + CO, where the inhibitor's group is in square brackets", "doubts": ["Some of these results are doubtful; see the notes after them."], "r²SCAN+rVV10": {"top_eV": 1.36, "reaction_energy_with_the_by_product_in_the_gas_eV": 0.77}, "notes_on_the_results": {"doubts": ["Its saddle wasn't followed down to the reactants and the products."]}}]}}, "precursor_on_a_layer_with_one_molecule_missing": {"Pt(111)": {"note": "These take the layer as given, though r²SCAN+rVV10 doesn't show it to stay at 250 or 350 °C.", "cell": "1.67 nm², with 126 atoms in the slab and its layer, 2×2 k-points and a cutoff of 570 eV", "not_searched": ["No further reaction was searched, since in the learned potential the precursor reacts freely with the face itself."], "whole_molecule": {"held_by": "bonding of its C to the face's Pt and bonding of its Ru to the face's Pt", "shortest_distances_Å": {"its Ru to the face's Pt": 2.57, "its C to the face's Pt": 2.01}, "height_of_its_Ru_above_the_undisturbed_layer's_highest_heavy_atom_Å": -2.8, "bader_charge_of_the_bound_molecule_e": -0.09, "binding_energy_eV": {"r²SCAN+rVV10": -4.04, "rev-vdW-DF2": -3.35, "optB88-vdW": -3.42, "spread": "0.69 eV (17%)"}, "vibrations": "estimated", "desorption": {"log10_prefactor_per_second_at_250_C": 18.7, "log10_rate_constant_per_second": {"r²SCAN+rVV10": [-28.5, -19.5], "rev-vdW-DF2": [-20.3, -12.8, -7.8], "optB88-vdW": [-21.1, -8.3]}}}, "fastest_reaction_by_r²SCAN+rVV10_at_250_C": {"equation": "Ru(tmm)(CO)₃ → Ru(tmm)(CO)₂* + CO*", "doubts": ["Some of these results are doubtful; see the notes after them."], "sort": "scission of its Ru–CO bond", "lengths_at_its_top_Å": {"Ru–C, parting": 2.72}, "barrier_eV": {"r²SCAN+rVV10": 0.26, "rev-vdW-DF2": 0.3, "optB88-vdW": 0.3, "spread": "0.04 eV (15%)"}, "top_eV": {"r²SCAN+rVV10": -3.78, "rev-vdW-DF2": -3.05, "optB88-vdW": -3.12, "spread": "0.73 eV (19%)"}, "reaction_energy_eV": {"r²SCAN+rVV10": -4.19, "rev-vdW-DF2": -3.5, "optB88-vdW": -3.57, "spread": "0.69 eV (16%)"}, "vibrations": "estimated", "notes_on_the_results": {"doubts": ["By r²SCAN+rVV10 at 250 °C its product mostly falls back, so its rate rests on the assumed further step, and would be higher if that is quicker, as when its parts move apart on the metal or one of them desorbs."]}}, "log10_rate_of_the_fastest_reaction_per_site_per_second": {"r²SCAN+rVV10": [2.7, 2.3, 2.1], "rev-vdW-DF2": [2.7, 2.3, 2.1], "optB88-vdW": [2.7, 2.4, 2.1], "spread": [0.0, 0.1, 0.0]}}, "SiOCH": "The cell holds one molecule, so this is the clean surface."}, "comparison": {"about": "These are calculated steps on ideal slabs, and no forecast of whether or where a film grows, even where the methods agree. A rule that we built on such steps called 22 of 50 published cases of selective deposition rightly (44%), where always saying “no selectivity” gets 25. What follows comes from the same states as the rates above. The precursor's uptake is how often an empty site gains it for at least a second. Where the bound molecule stays that long, every collision is assumed to count, less any that a calculated saddle before that state turns back. Otherwise it's the collisions times the chance of its likeliest reaction that leaves its central atom there. It has a range where a product can fall back or carry that atom off, or where the whole molecule, if it ignored its neighbours, would fill most sites but leaves within a second, as the further step that uses that state up takes a second or no time. Where r²SCAN+rVV10 has a by-product leave within that second, its calculated exit is the further step, and gives no range. By our own criterion the inhibitor stays where a lone molecule takes the layer's form within 100 s at 100 Pa, and then can't return to the gas within a second. A form that loses an H to a metal, or an acidic one to a bare metallic nitride's N or a metal's adsorbed O (whose hop to the metal is assumed), stays instead unless it's over 0.2 eV uphill in free energy, with that H adsorbed or gone as H₂ at 0.1 Pa, and always where we lack the H's energy. The layer is then taken to be complete, unless heat removes one of its molecules, or takes one over the top of a scission on a metal (other than a β hydrogen's), within a second, which may only thin it, and the precursor then has no rate. Nor has it where a form that wouldn't last crosses such a top, or loses one of two fragments other than H, sooner than it returns to the gas. Otherwise, where no form stays the surface is taken to be clean, though a few molecules may still break there, and where only another form does, whose layer wasn't calculated, the precursor has no rate. A layer is full by our own cut-off on what a further molecule gains, and a missing molecule's site is as it was before the inhibitor came. Further bonds, cross-links and reactions of a molecule's leftover ligands are left out, and only a few sorts of loss were searched. A form that has given off a by-product is assumed not to return, though on a hydroxylated oxide it might, by taking a neighbouring OH's proton.", "the_inhibitor's_fate": {"Pt(111)": {"note": "These leave out a possible way of decomposing, which wasn't searched.", "r²SCAN+rVV10": ["stays", "thins or decomposes", "thins or decomposes"], "rev-vdW-DF2": ["stays", "thins or decomposes", "thins or decomposes"], "optB88-vdW": ["stays", "thins or decomposes", "thins or decomposes"]}, "SiOCH": {"note": "These leave out its decomposition, which has no calculated rate.", "r²SCAN+rVV10": ["stays", "stays", "stays"], "rev-vdW-DF2": ["stays", "stays", "stays"], "optB88-vdW": ["stays", "stays", "stays"], "HSE06-D3(BJ)": ["stays", "stays", "stays"], "ωB97M-V": ["stays", "stays", "stays"]}}, "log10_of_the_precursor's_uptake_on_Pt(111)_over_that_on_SiOCH": {"without the inhibitor": {"r²SCAN+rVV10": [11.0, 10.3, "8.9 to 11.4"], "rev-vdW-DF2": [11.2, "9.9 to 11.8", "9.0 to 12.7"], "optB88-vdW": [8.2, "7.5 to 8.8", "7.0 to 10.2"], "spread": [3.0, 3.0, 2.5]}}, "at_250_C": {"the inhibitor": "By r²SCAN+rVV10, on Pt(111) the inhibitor thins or decomposes, and on SiOCH it stays. On Pt(111) heat breaks up a better-held molecule of the layer in very roughly 10^-2 s (C₆H₁₇N₂Si* → CH₂* + C₅H₁₅N₂Si*, +0.0 eV), though its fragments may rejoin. What that leaves can differ from the calculated gap. On Pt(111) H₂ removes a better-held molecule of the layer in about 10^-3 s (C₆H₁₇N₂Si* + H₂ → SiMe₂(NMe₂)₂ + H*, +0.9 eV), which may only thin it, as it's crowded. What that leaves can differ from the calculated gap. On SiOCH one more molecule would still lower the free energy, by about 0.5 eV, so a real layer may be denser, and may block better. On SiOCH the layer that we call full hides only 26% of the face, not counting any groups of the face's own. On SiOCH each of its molecules keeps a reactive group on its Si, whose further reactions are left out. On SiOCH no rate is given for the layer's loss by heat.", "without the inhibitor": "By r²SCAN+rVV10, on Pt(111) the precursor binds by 4.0 eV and stays, and is assumed to be taken up at every collision, which is an upper limit, as any barrier on its way in is left out. On Pt(111) its bound state already has a bond far longer than in the gas, and so is partly reacted. On SiOCH the precursor is taken up by reacting (O–H* + Ru(tmm)(CO)₃ → O–Ru(CO)₃(tmm·H)*), at about 10^-6 s⁻¹. On SiOCH that reaction may have an easier way than the one that is given, so the rate may be too low. Its calculated uptake is at least tenfold faster on Pt(111) by all 3 methods."}}}